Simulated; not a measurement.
{"formula": "AmCl3·6H2O", "space_group": "P2/c", "property": "magnetic ground state among collinear orders", "method": {"name": "r²SCAN+rVV10", "program": "dft", "known_error": "On compounds of Ce, Yb and the actinides in our tests, it told rightly whether a magnet has a net moment or is an antiferromagnet in 29 of 41, and gave moments to 30 of 43 that have no magnetic order."}, "notes": ["The moments are spins alone, and a site's is that within a sphere whose radius is about 0.4 of its atom's shortest bond.", "The values with spin–orbit coupling rest on a further run, with no atom moved and the spins started along c. All the others leave it out.", "Nearly all the compounds of Am from which the hull is built are copies of like elements' compounds, so a missing competing phase is likelier than usual.", "A partly filled 5f shell has several states in r²SCAN, and a calculation can end in one that is up to 0.1 eV per atom above the lowest, with another gap and another ranking of the magnetic orders. In our tests against measurement, r²SCAN bound trivalent americium too weakly, by about 0.8 eV for each Am atom, and tetravalent by 0.4. So it can make americium divalent where it really isn't.", "The moments on americium are the spins alone, without the orbital moment. In trivalent americium, the usual kind, the orbital moment cancels the spin, so americium may really have no moment.", "r²SCAN puts the filled 5f levels of americium too high and the empty ones too low, so the real gap may be much wider than r²SCAN's, as it was by 1.5 to 2 eV in our tests of three dioxides.", "The ground state's two gaps alone don't show whether spin–orbit coupling has inverted the bands.", "With spin–orbit coupling a gap in r²SCAN+rVV10 is usually too narrow, unless the bands are inverted, so it needn't be nearer the real one than the gap without."], "caution": "Some of these results are doubtful; see the notes after them.", "values": {"magnetic_order": "ferromagnetic", "kind_of_order_is_decided_in_this_method": false, "net_moment_μB_per_formula_unit": 6.0, "magnetisation_T": 0.29, "site_moments_μB": {"Am": 5.53}, "with_spin_orbit": {"sizes_of_spin_moments_μB": {"Am": 5.35}, "net_spin_moment_μB_per_formula_unit": 5.84}, "without_it_on_the_same_k_points": {"sizes_of_spin_moments_μB": {"Am": 5.53}, "net_spin_moment_μB_per_formula_unit": 6.0}, "list_of_orders": [{"order": "parallel spins", "energy_meV_per_magnetic_atom": 0}, {"order": "spins opposed in all of the Am–Am pairs at 6.31 Å, none at 6.42 Å and none at 6.67 Å", "energy_meV_per_magnetic_atom": 0.1}, {"order": "spins opposed in half of the Am–Am pairs at 6.31 Å, none at 6.42 Å and half at 6.67 Å", "energy_meV_per_magnetic_atom": 0.1}, {"order": "spins opposed in none of the Am–Am pairs at 6.31 Å, all at 6.42 Å and none at 6.67 Å", "energy_meV_per_magnetic_atom": 0.2}]}, "structure": {"cell": {"a": 7.969, "b": 6.422, "c": 12.052, "beta": 127.75}, "sites": [["Am", "2e", 0, 0.1463, 0.25], ["O", "4g", 0.0567, 0.4207, 0.1371], ["O", "4g", 0.2657, 0.0372, 0.2187], ["O", "4g", 0.3327, 0.3145, 0.4385], ["H", "4g", 0.0289, 0.4522, 0.893], ["H", "4g", 0.1996, 0.467, 0.1754], ["H", "4g", 0.2535, 0.0843, 0.1366], ["H", "4g", 0.3308, 0.1001, 0.7406], ["H", "4g", 0.3718, 0.3519, 0.5301], ["H", "4g", 0.4643, 0.2632, 0.4585], ["Cl", "2f", 0.5, 0.6118, 0.25], ["Cl", "4g", 0.2153, 0.173, 0.9504]], "relaxed_in": "r²SCAN+rVV10", "starting_structure": "a guess, made by putting other elements into another crystal's structure, with its cell estimated from like compounds, by learned potentials and a fit to DFT's volumes"}, "ground_state": {"method": "r²SCAN+rVV10", "program": "dft", "energy_above_hull_meV_per_atom": 0}, "notes_on_the_results": {"notes": ["By their coarse meshes of k-points, the list's energies can be several meV off.", "The lowest orders that were compared lie within 1 meV per magnetic atom of each other, so in this method the crystal would order only below about 10 K, if at all, unless other pairs of spins couple more strongly.", "The magnetic order is undecided, since the lowest states are too close to rank with confidence. One of them has opposed spins and no net moment, and the values are for another.", "This is the lowest state found from ten collinear starts. The list's distances and energies, per Am, are from rougher runs with fewer k-points, on the structure relaxed from parallel spins. The list leaves out further states, from +0.2 up."]}}